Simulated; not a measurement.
{"formula": "LaIr2Ge2", "space_group": "P4/nmm", "property": "surface energy and work function", "of": {"face": "(1 0 1)", "termination": "half a plane of La, with IrGe at 0.99 Å beneath it as cut"}, "method": {"name": "r²SCAN on a slab", "program": "dft", "known_error": "In our r²SCAN tests, work functions were 0.2 eV too low on average and up to 0.7 (37 faces of 16 crystals), and five elements' mean surface energies within 21% of measurement; compounds' are untested."}, "notes": ["The surface stress is rough: in our test on one face of a metal, it went from 0.8 to 1.9 N/m with the mesh and the thickness.", "The cut leaves half of one plane on each side, and a face that ends in a whole plane can have very different values.", "The cut breaks 16.9 La–Ge (3.28 to 3.30 Å), 16.9 La–Ir (3.26 to 3.37 Å), 8.5 Ir–Ge (2.50 to 2.52 Å) and 4.2 Ir–Ir (3.04 Å) bonds per nm², for the two new faces together.", "The slab is bare and stoichiometric. A learned potential (PET-OMat) chose its cut and starting positions, from which r²SCAN relaxed it. A reconstruction may have been missed, and no other thickness was tried.", "The values leave out spin–orbit coupling."], "values": {"surface_energy_J_per_m2": 1.42, "work_function_eV": 2.97, "tensile_surface_stress_averaged_over_directions_N_per_m": 1.7, "outer_atoms_move_out_from_slab_middle_A": {"La": -0.29}}, "structure": {"origin_choice": 2, "cell": {"a": 4.293, "c": 10.15}, "sites": [["La", "2c", 0.25, 0.25, 0.2562], ["Ir", "2a", 0.75, 0.25, 0], ["Ir", "2c", 0.25, 0.25, 0.6266], ["Ge", "2b", 0.75, 0.25, 0.5], ["Ge", "2c", 0.25, 0.25, 0.8706]], "relaxed_in": "r²SCAN", "starting_structure": "a calculated one from the Materials Project", "slab": {"atoms": 60, "thickness_A": 11.9, "surface_cell": {"a": 8.59, "b": 11.02, "gamma": 90.0}}}, "ground_state": {"method": "r²SCAN", "program": "dft", "energy_above_hull_meV_per_atom": 0, "magnetic_order": "none"}, "notes_on_the_results": {"notes": ["Another cut of this face gives 1.47 J/m², as the mean of its two sides.", "Another cut of this face gives 1.41 J/m²."]}, "run_times": {"this_property": ["The learned potential PET-OMat, first guess at the structure, which DFT may not use (10 atoms): 7 s on 4 vCPUs (Intel Xeon).", "The learned potential PET-OMat, screening and relaxations of candidate slabs, 4 runs (at most 112 atoms): from 38 s (1 face) to 3.8 min (13 faces) on 16 vCPUs, summing to 6.2 min.", "r²SCAN relaxation in a fixed cell, 6 runs (cell with vacuum): from 26 s (20 atoms, 81 k-points, 6 steps) to 2.8 min (60 atoms, 20 k-points, 6 steps) on 16 vCPUs (AMD EPYC), summing to 7.4 min.", "r²SCAN single point, 11 runs: from 10 s (10 atoms, 1,183 k-points) to 2.8 min (60 atoms, 35 k-points, cell with vacuum) on 16 vCPUs (AMD EPYC), summing to 8.0 min.", "Together these used 5.8 vCPU-hours.", "These runs were for 6 cuts of its faces together."]}}